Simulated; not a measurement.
{"formula": "KAg2Be2F7", "space_group": "R32", "property": "effective masses", "method": {"name": "r²SCAN without spin–orbit coupling or phonons, as the bare bands' conductivity masses, averaged over each edge's carriers at 300 K", "program": "The DFT code and BoltzTraP2 26.3.1", "known_error": "We have no test on bands as narrow as its holes', whose masses depend strongly on the functional, and whose real carriers often hop as small polarons, while in our tests the electrons' masses of 12 semiconductors were 8% off HSE06's."}, "notes": ["A carrier's mass is the harmonic mean over directions.", "The distance to the next band is the least at one k-point, among the states within 0.1 eV of the edge.", "Values are capped at 50 mₑ. A heavier mass is only rough, and the interpolation's noise can make it far too light.", "Coordinates of k are in the reciprocal axes of the conventional cell.", "The remaining notes are on the crystal's structure and ground state.", "r²SCAN puts Cu's and Ag's filled d levels too high, so such a compound's gap is typically 1 to 2 eV too narrow, and can close."], "structure": {"cell": {"a": 5.045, "c": 22.971}, "sites": [["K", "3a", 0, 0, 0], ["Ag", "6c", 0, 0, 0.1751], ["Be", "6c", 0, 0, 0.4311], ["F", "3b", 0, 0, 0.5], ["F", "18f", 0.0009, 0.2969, 0.4171]], "relaxed_in": "r²SCAN", "starting_structure": "a calculated one from the Alexandria database"}, "values": {"electron_mass_mₑ": 0.92, "electron_masses_by_direction_mₑ": {"in the ab plane": 0.75, "along c": 1.7}, "electron_density_of_states_mass_mₑ": 0.95, "effective_density_of_conduction_states_at_300_K_per_cm3": 2.3e+19, "conduction_bottom_at": "Γ", "distance_to_the_next_conduction_band_eV": 4.33, "hole_mass_mₑ": 31, "hole_masses_by_direction_mₑ": {"in the ab plane": 22, "along c": "over 50"}, "hole_density_of_states_mass_mₑ": 31, "effective_density_of_valence_states_at_300_K_per_cm3": 4.4e+21, "valence_top_at": "zone-boundary point k = (0, 0.5, 1)", "distance_to_the_next_valence_band_eV": 0.0}, "ground_state": {"method": "r²SCAN", "program": "dft", "energy_above_hull_meV_per_atom": 56, "magnetic_order": "none"}, "notes_on_the_results": {"notes": ["Holes, whose edge lies at the zone-boundary point k = (0, 0.5, 1): 22.0 mₑ in the ab plane and 160 along c, with a harmonic mean of 30.8. Their density-of-states mass, with all bands and valleys, is 31.2 mₑ. At the edge's own wavevector, the next band lies 0.05 eV lower. Among the states within 0.1 eV of the edge, that vertical distance falls to zero."]}, "run_times": {"this_property": ["r²SCAN single point with band energies, 2 runs (12 atoms, 64 k-points): 11 s (bands at 60 k-points) and 20 s (bands at 40 k-points) on 4 vCPUs.", "r²SCAN single point with band energies, 3 runs (12 atoms, 64 k-points): from 11 s (bands at 136 k-points) to 25 s (bands at 320 k-points) on 16 vCPUs (Intel Xeon), summing to 55 s.", "BoltzTraP2, band interpolation and Boltzmann transport (12 atoms, 8 bands, 196 irreducible k-points): 10 s on 4 vCPUs (AMD EPYC).", "Together these used 17 vCPU-minutes."]}}